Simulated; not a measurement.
{"formula": "Ca3Pt4Ge4", "space_group": "Immm", "property": "relaxed structure and formation energy", "method": {"name": "r²SCAN", "program": "our DFT code", "known_error": "On alloys and other crystals with few anions or none in our tests, it missed measured formation enthalpies by 0.05 eV per atom and volumes by 1.5% on average. Its competing phases and elements may have used any of our builds. Put on one zero, their energies agreed within 0.13 meV per atom in nine of ten, but about one magnetic run in fifty ended in another state."}, "notes": ["A learned potential took the relaxation's first steps, and DFT finished it. No distortion of lower symmetry was looked for, except any that an order of spins or orbitals brings, so the crystal may be unstable against one.", "The values with spin–orbit coupling rest on a further run, with no atom moved. All the others leave it out. In our tests on six compounds, our DFT code and VASP differed by 0.01 eV per atom on average in the coupling's effect on the formation energy.", "The hull is built from a list of measured and predicted phases of these elements, in the same method. Most of those were relaxed by a learned potential and then loosely by DFT, which in a few left the potential's cell as it was.", "In our tests the cohesive energies of 22 transition metals missed by 0.4 eV per atom on average, and a compound carries its elements' errors in proportion.", "The states at the Fermi level are averaged over about 0.1 eV.", "A label such as Ca1 counts that element's sites, in the structure's order.", "The formation energy is relative to fcc Ca, fcc Pt and diamond Ge.", "Our list of phases has no other structure of this formula, so none was compared."], "values": {"formation_energy_eV_per_atom": -0.904, "energy_above_hull_meV_per_atom": 15, "cohesive_energy_eV_per_atom": 4.95, "band_gap_eV": 0.0, "states_at_fermi_level_per_eV_per_atom": 0.4, "unenhanced_sommerfeld_coefficient_mJ_per_K2_per_mol_of_atoms": 0.95, "density_g_per_cm3": 8.86, "volume_Å3_per_atom": 20.28, "magnetic_order": "none", "formation_energy_with_spin_orbit_eV_per_atom": -0.882, "band_gap_with_spin_orbit_eV": 0.0, "states_at_fermi_level_with_spin_orbit_per_eV_per_atom": 0.41, "dimensions_of_bonding": 3, "is_polar": false, "nearest_neighbours_Å": {"Ge–Ge": 2.42, "Pt–Ge": 2.42, "Ca–Ge": 3.18, "Ca–Pt": 3.22}, "neighbours": {"Ca1": "4 Pt at 3.22 Å and 8 Ge at 3.24 Å", "Ca2": "6 Ge (2 at 3.18 and 4 at 3.25 Å) and 8 Pt (4 at 3.22, 2 at 3.32 and 2 at 3.42 Å)", "Pt1": "4 Ge (2 at 2.49 and 2 at 2.55 Å), 4 Pt at 3.00 Å and 4 Ca (2 at 3.32 and 2 at 3.42 Å)", "Pt2": "3 Ge (1 at 2.42 and 2 at 2.44 Å) and 6 Ca at 3.22 Å", "Ge1": "1 Ge at 2.42 Å, 2 Pt at 2.44 Å and 6 Ca (2 at 3.18 and 4 at 3.24 Å)", "Ge2": "5 Pt (1 at 2.42, 2 at 2.49 and 2 at 2.55 Å) and 4 Ca at 3.25 Å"}, "lowest_mixture_of_other_formulas": [{"formula": "CaPtGe", "space_group": "Pnma", "share_of_atoms": 0.545, "formation_energy_eV_per_atom": -0.979, "structure_is_from": "the Materials Project"}, {"formula": "CaPt2Ge2", "space_group": "P2_1/c", "share_of_atoms": 0.455, "formation_energy_eV_per_atom": -0.848, "structure_is_from": "OQMD"}], "energy_above_that_mixture_meV_per_atom": 15}, "structure": {"cell": {"a": 4.248, "b": 4.242, "c": 24.767}, "sites": [["Ca", "2a", 0, 0, 0], ["Ca", "4j", 0.5, 0, 0.3556], ["Pt", "4i", 0, 0, 0.2474], ["Pt", "4j", 0.5, 0, 0.0975], ["Ge", "4i", 0, 0, 0.4511], ["Ge", "4j", 0.5, 0, 0.1952]], "relaxed_in": "r²SCAN", "before_relaxation": {"source": "a calculated one from the Alexandria database", "space_group": "Immm", "cell": {"a": 4.228, "b": 4.314, "c": 25}, "sites": [["Ca", "2a", 0, 0, 0], ["Ca", "4j", 0.5, 0, 0.3553], ["Pt", "4i", 0, 0, 0.2486], ["Pt", "4j", 0.5, 0, 0.0967], ["Ge", "4i", 0, 0, 0.4508], ["Ge", "4j", 0.5, 0, 0.1947]]}}, "notes_on_the_results": {"notes": ["The relaxed crystal is itself among the listed phases, one from Alexandria.", "No lower state came from starting with parallel or opposed spins."]}, "run_times": {"relaxation_and_ground_state": ["The learned potential PET-MAD, first guess at the structure, which DFT may not use (11 atoms): 10 s on 4 vCPUs (AMD EPYC).", "Our DFT code, r²SCAN single point, 8 runs (11 atoms): from 12 s (144 k-points, light settings) to 33 s (400 k-points) on 4 vCPUs (AMD EPYC), summing to 2.9 min.", "Our DFT code, r²SCAN single point, 4 runs (22 atoms, spin-polarised, light settings): from 17 s (100 k-points) to 25 s (72 k-points) on 16 vCPUs (AMD EPYC), summing to 86 s.", "Our DFT code, r²SCAN relaxation, 2 runs (11 atoms): 13 s (200 k-points, 5 steps) and 16 s (400 k-points, 4 steps) on 16 vCPUs (AMD EPYC).", "Our DFT code, r²SCAN single point with band energies (11 atoms, 200 k-points, bands at 174 k-points): 16 s on 16 vCPUs (AMD EPYC).", "Our DFT code, r²SCAN single point with density of states (11 atoms, 147 k-points, 1,176-point k-mesh for the density of states): 15 s on 16 vCPUs (AMD EPYC).", "Our DFT code, r²SCAN+SOC single point with density of states (11 atoms, 147 k-points, 1,176-point k-mesh for the density of states): 63 s on 16 vCPUs (AMD EPYC).", "Together these used 68 vCPU-minutes."]}}